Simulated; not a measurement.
{"formula": "Al8SbAs7", "space_group": "F-43m", "property": "piezoelectric response", "method": {"name": "r²SCAN, from the Berry phases and stresses of strained cells, the Born charges and the vibrations at Γ, at 0 K", "program": "dft", "known_error": "In our tests of r²SCAN on three crystals like wurtzite, d₃₃ was 2 to 20% from the measured one, and a soft crystal's coefficients, or those whose electrons' and atoms' parts largely cancel, can be much further off."}, "notes": ["The coefficients are the independent ones of one domain, in Voigt's notation, with x along a and y in the plane of a and b. e is for a held strain, and d for a free crystal.", "The values leave out spin–orbit coupling.", "The remaining notes are on the crystal's structure and ground state.", "The gap in r²SCAN is typically 20 to 30% too narrow, by our tests.", "With spin–orbit coupling a gap in r²SCAN is usually too narrow, so it needn't be nearer the real one than the gap without."], "caution": "Some of these results are doubtful; see the notes after them.", "structure": {"cell": {"a": 11.485}, "sites": [["Al", "16e", 0.13, 0.13, 0.13], ["Al", "16e", 0.6246, 0.6246, 0.6246], ["Sb", "4a", 0, 0, 0], ["As", "4b", 0.5, 0.5, 0.5], ["As", "24g", 0.5004, 0.25, 0.25]], "relaxed_in": "r²SCAN", "starting_structure": "an ordered model of a disordered alloy, made by putting other elements into a structure from the Materials Project or the Crystallography Open Database and relaxing it with the learned potential PET-OMat"}, "values": {"largest_longitudinal_e_C_per_m2": 0.1, "largest_longitudinal_d_pC_per_N": 0.9, "largest_shear_d_pC_per_N": 1.6, "size_of_hydrostatic_d_pC_per_N": 0.0, "largest_longitudinal_g_mV_m_per_N": 9.8, "largest_thickness_coupling_k2_percent": 0.1, "largest_shear_thickness_coupling_k2_percent": 0.1, "largest_clamped_film_e31f_C_per_m2": 0.09, "largest_harvesting_figure_GPa": 0.1, "e_C_per_m2": {"e14": 0.09}, "d_pC_per_N": {"d14": 1.6}, "elastic_constants_GPa": {"C11": 112, "C12": 52.9, "C44": 55.3}}, "ground_state": {"method": "r²SCAN", "program": "dft", "energy_above_hull_meV_per_atom": 20, "magnetic_order": "none"}, "notes_on_the_results": {"notes": ["The longitudinal e is largest in size along [111], at +0.10 C/m². Of that, +0.78 comes from the electrons with the atoms held, and −0.68 from the atoms' shifts, to which the vibration at 352 cm⁻¹ (78% Al and 14% As, by kinetic energy) gives −0.52.", "A plate's most nearly longitudinal thickness vibration has a coupling k² of up to 0.1%, with the plate's normal along [111]. Along it, the static permittivity with the cell held is 10.5, and the stiffness against stretching is 146 GPa. A shear thickness vibration's k² is up to 0.1%, with the normal along [110]. Its motion is along (x, y, z) = (0.00, 0.00, 1.00), with an e of 0.09 C/m² in size and a stiffness at zero field of 55.3 GPa. The static permittivity along that normal is 10.5.", "In a film that its substrate holds in the plane, the transverse coefficient e₃₁,f, which is the charge on its faces for a stretch in the plane, is up to 0.09 C/m² in size, with the film's normal along [001]. With that normal, e₃₁,f is −0.09 C/m² for a stretch along (x, y, z) = (0.71, −0.71, 0.00), against +0.09 for one across that. Of the −0.09, −0.67 comes from the electrons with the atoms held, and +0.58 from the atoms' shifts, to which the vibration at 352 cm⁻¹ (78% Al and 14% As, by kinetic energy) gives +0.45. The harvesting figure e₃₁,f²/ε is up to 0.1 GPa, with the normal along [001], where the film's relative permittivity is 10.5.", "In size, the largest longitudinal d is 0.9 pC/N, along [111]. The largest voltage coefficient g of a plate with electrodes on its faces, which is d over the free crystal's permittivity, both along its normal, is 9.8 mV m/N, along [111]. The largest shear coefficient of any cut is 1.6 pC/N in size, with the field along [001], and the shear in the plane normal to the field. The crystal isn't polar, so an equal pressure on all sides gives no polarisation.", "The electrons' and the atoms' parts largely cancel, so e and the figures that follow from it are rough."]}, "run_times": {"this_property": ["r²SCAN DFPT Γ-point phonons, permittivity and Born charges with their ground state (16 atoms, 4×4×4 k-mesh, 4×4×4 k-mesh for the density and further k-points of its own for the field's response): 36 s on 16 vCPUs (AMD EPYC).", "r²SCAN single point with Berry-phase polarisation, 3 runs (16 atoms, 4×4×4 k-mesh): 29 to 46 s each on 4 vCPUs (AMD EPYC), summing to 2.0 min.", "Together these used 18 vCPU-minutes."]}}